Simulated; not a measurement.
{"film": "amorphous In–Ga–Zn oxide (In:Ga:Zn = 10:1:1)", "defect": "two H in an oxygen vacancy", "method": "Plane-wave PAW DFT in VASP 6.6.1, with the potentials In_d, Ga_d_GW, Zn, O and H, at 450 eV, in a periodic amorphous cell of about 72 metal atoms, made self-consistent at the one k-point (¼, ¼, ¼). Each run begins with a rough one in PBEsol, which in a charged cell gives a BRMIX warning, as it starts from neutral atoms. Every run is a single point at a structure that r²SCAN relaxed in our DFT code, in a cell that a learned potential had quenched. A defect's structure is a minimum from a search about one site. It needn't be the lowest there, nor its charge the stable one. The cell has one defect for about 100 O, and a uniform background cancels any charge. Its O are matched to the perfect film's by the least movement, which also names any vacant site, and a distance from the defect is from the nearest of that site and its H. r²SCAN and LAK are meta-GGAs, and HSE06 is a screened hybrid. A quadrupole coupling, as NMR sees it, is C_Q = eQV_zz/h, where V_zz is the largest principal value in size of the electric field gradient at the nucleus, with the atoms at rest and no spin. η is that tensor's asymmetry, from 0 to 1, and near 1 the sign of C_Q means little. Q is 2.85783 for ²H, −25.58 for ¹⁷O, 772 for ¹¹⁵In, 107 for ⁷¹Ga and 122 for ⁶⁷Zn, in mb (Pyykkö, Mol. Phys. 116, 1328, 2018), the last good to 8%. The cores are frozen, so their polarisation is left out. The atoms described are any H, any hydroxyl's O, the nearest metal to any H on metal and, where electrons are trapped, the nearby metal or pair of metals whose spheres gain most s electrons in r²SCAN. Beside an H, those must also match the metals that hold the electrons in our DFT code. If that leaves no O or no metal, the most changed one is added, which is that within 4 Å whose 1s level the defect moves most, up or down. In, Ga and Zn count as bonded to O within 2.65, 2.35 and 2.5 Å, and to H within 2.45, 2.2 and 2.25, and H to O within 1.3.", "film's_making": "The film is modelled by 7 cubic, periodic and stoichiometric cells of 177 atoms, with no surface and no hydrogen of their own. A learned potential cooled each from a melt, at 30 K/ps from 1,900 to 700 K, at no pressure. Most compositions were cooled more slowly, but those like this one then tend to crystallise. 1 more of this film's cells was dropped for beginning to crystallise. r²SCAN relaxed the cells to zero pressure, though a cube keeps a shear stress of about 1 GPa, and aged them: it put a vacancy (neutral, and +2) or a proton at each O, or a hydride beside each metal atom, relaxed, undid that and relaxed again, and kept any form that was over 0.04 eV lower with no O–O or metal–metal bond. A wider search can still find lower ones. A sputtered or ALD film isn't made so, and its structure may differ.", "known_errors": "Against PySCF's r²SCAN with all electrons in 11 small molecules, the gradients at In, Ga and Zn were on average 10 to 12% too small with the usual potentials, and 2 to 4% with semicore ones, which free the next s and p shells. With either they were about 4% too small at O, and 3% too large at H. In four cells of amorphous InGaZnO₄, semicore potentials raised In's by 10%, Ga's by 9% and Zn's by 4%. No value here is corrected for that. In five defects' cells with the usual potentials, a cutoff of 600 eV or four k-points moved an element's in r²SCAN by under 1% on average. No larger cell was tried, and no second code has repeated a film.", "lab_check": "Against seven measured couplings of Zn, Ga and O in crystalline oxides and hydroxides, r²SCAN's median miss was 20%, which misses our bar of 15%, LAK's 20% and HSE06's 18%. r²SCAN's were 20 to 26% too small at three Ga, 43% at the one Zn, and up to 17% too large at three O. With semicore potentials, which we tried afterwards, its median miss was 18%. We found none at In or H, or in a film.", "series": "Quadrupole couplings: pairs of H in oxygen vacancies in amorphous In–Ga–Zn oxide (In:Ga:Zn = 10:1:1)", "cell": {"name": "cell 3, site 150", "atoms_with_no_defect": "In60 Ga6 Zn6 O105", "side_Å": 13.24, "film's_density_g/cm³": 6.57}, "charge": "0", "hydrogen_is": "two H on metals", "metals_about_the_vacant_site_in_the_perfect_film": "In3Zn", "atoms_within_4_Å_of_the_defect_or_described_below,_by_their_numbers_in_this_cell,_xyz_in_Å": "the vacant site: 0.27 0.30 -0.30; H 176: 0.00 0.00 0.00; H 177: 0.32 2.69 1.47; In 26: 0.29 -1.65 0.62; In 19: 1.52 3.08 -0.01; In 21: 0.97 1.29 2.66; O 118: 0.18 2.06 -1.41; In 13: -1.67 1.13 -0.56; Zn 70: 0.28 -0.14 -2.52; O 158: 2.59 1.61 1.10; O 165: 0.34 2.95 4.07; O 156: 2.36 0.17 -2.00; O 82: -1.68 -0.47 -2.15; O 124: -2.34 2.72 0.64; O 78: 1.12 -0.79 2.49; O 147: -1.18 0.87 3.07; In 2: -0.92 4.50 3.32; O 153: -2.76 -0.03 0.92; O 90: 0.40 4.82 -0.63; O 125: 0.55 5.77 2.51; O 163: -1.07 -2.98 -0.77; O 74: 1.72 -2.79 -0.34; O 127: -1.10 -2.51 1.92; O 142: 2.78 4.85 0.46; O 110: 0.85 -2.05 -2.75; O 150: -2.03 5.29 1.62; In 34: 3.88 0.71 -0.50; O 121: 2.75 1.40 4.02; O 120: -2.65 3.21 3.77; In 1: 2.60 5.58 2.46; In 54: -0.33 6.36 0.60; O 146: -2.53 2.11 -2.30; In 41: -1.65 -1.10 3.35; In 49: -3.48 1.79 2.15; In 37: -0.65 3.81 -2.21; O 98: 0.80 0.94 -4.18", "nuclei": [{"nucleus": "²H of atom 176", "is": "an H on metal", "neighbours_(and_how_many_O_each_metal_has)": "In at 1.78 Å (4 O), In at 2.10 Å (5 O); nearest O at 2.51 and 2.77 Å", "C_Q_MHz": {"r²SCAN": 0.061, "LAK": 0.064, "HSE06": 0.062}, "η": {"r²SCAN": 0.07, "LAK": 0.07, "HSE06": 0.07}}, {"nucleus": "²H of atom 177", "is": "an H on metal", "neighbours_(and_how_many_O_each_metal_has)": "In at 1.94 Å (5 O), In at 1.95 Å (5 O); nearest O at 2.54 and 2.61 Å", "C_Q_MHz": {"r²SCAN": 0.036, "LAK": 0.038, "HSE06": 0.037}, "η": {"r²SCAN": 0.72, "LAK": 0.71, "HSE06": 0.71}}, {"nucleus": "¹⁷O of atom 153", "is": "the most changed O within 4 Å", "neighbours_(and_how_many_O_each_metal_has)": "Ga at 1.88 Å (5 O), In at 2.18 Å (5 O), In at 2.31 Å (7 O)", "from_the_defect_Å": 2.91, "in_the_perfect_film": "Ga at 1.95 Å (5 O), In at 2.14 Å (5 O), In at 2.27 Å (5 O), In at 2.64 Å (6 O)", "moved_from_there_Å": 0.31, "in_the_perfect_film_in_r²SCAN": {"C_Q_MHz": 3.6, "η": 0.14}, "C_Q_MHz": {"r²SCAN": 3.84, "LAK": 3.66, "HSE06": 3.93}, "η": {"r²SCAN": 0.24, "LAK": 0.24, "HSE06": 0.25}}, {"nucleus": "¹¹⁵In of atom 26", "is": "the nearest metal to an H on metal", "neighbours": "O at 2.07, 2.09, 2.21 and 2.37 Å; H at 1.78 Å; nearest metal Zn at 3.15 Å", "from_the_defect_Å": 1.78, "in_the_perfect_film": "O at 2.03, 2.05, 2.08 and 2.10 Å; nearest metal In at 3.37 Å", "moved_from_there_Å": 0.48, "in_the_perfect_film_in_r²SCAN": {"C_Q_MHz": -113, "η": 0.87}, "C_Q_MHz": {"r²SCAN": 239, "LAK": 236, "HSE06": 249}, "η": {"r²SCAN": 0.33, "LAK": 0.32, "HSE06": 0.32}}, {"nucleus": "¹¹⁵In of atom 19", "is": "the nearest metal to an H on metal", "neighbours": "O at 2.13, 2.16, 2.19, 2.22 and 2.24 Å; H at 1.94 Å; nearest metal In at 3.18 Å", "from_the_defect_Å": 1.94, "in_the_perfect_film": "O at 2.04, 2.08, 2.23, 2.23, 2.27 and 2.52 Å; nearest metal In at 3.11 Å", "moved_from_there_Å": 0.64, "in_the_perfect_film_in_r²SCAN": {"C_Q_MHz": -339, "η": 0.51}, "C_Q_MHz": {"r²SCAN": -117, "LAK": -115, "HSE06": -123}, "η": {"r²SCAN": 0.89, "LAK": 0.9, "HSE06": 0.89}}], "other_atoms_within_4_Å": {"columns": "the atom (and its neighbours), its distance from the defect in Å, C_Q in MHz in the perfect film in r²SCAN, the same here in r²SCAN, LAK and HSE06, and η here in r²SCAN", "rows": ["In 21 (5 O and 1 H, was 5 O) 1.95 285 -185 -183 -193 0.78", "O 118 (In3Zn, was In3) 2.09 3.15 2.12 1.98 2.29 0.77", "In 13 (5 O and 1 H, was 5 O) 2.10 -97 192 190 205 0.32", "Zn 70 (5 O) 2.27 -8.2 20.2 20.8 20.5 0.30", "O 158 (In4, was In3) 2.54 4.52 1.50 1.37 1.65 0.93", "O 165 (In4) 2.61 -2.81 -2.91 -2.73 -3.10 0.54", "O 156 (In3Zn) 2.70 2.85 1.80 1.63 1.94 0.32", "O 82 (In3Zn) 2.77 -2.72 3.81 3.62 3.92 0.71", "O 124 (In2Ga) 2.78 3.66 4.48 4.15 4.71 0.52", "O 78 (In3) 2.84 5.68 4.75 4.34 5.05 0.34", "O 147 (In4, was In3) 2.85 3.70 2.06 1.85 2.21 0.91", "In 2 (5 O) 2.87 -169 264 262 276 0.34", "O 90 (In4) 2.99 -2.24 -2.75 -2.58 -2.88 0.31", "O 125 (In3) 3.26 4.44 3.76 3.42 4.04 0.65", "O 163 (In3Zn, was In2Zn) 3.26 3.61 2.52 2.31 2.70 0.36", "O 74 (In3) 3.30 -2.84 -2.89 -2.82 -2.98 0.32", "O 127 (In3Zn) 3.35 3.15 1.97 1.81 2.09 0.42", "O 142 (In4) 3.42 3.87 -2.13 -1.97 -2.27 0.84", "O 110 (In2Zn2) 3.44 -1.14 2.17 2.06 2.25 0.21", "O 150 (In3Ga) 3.51 -2.19 -2.08 -2.00 -2.12 0.27", "In 34 (6 O, was 5 O) 3.64 189 249 245 263 0.33", "O 121 (In3Ga) 3.76 -2.73 -3.21 -3.04 -3.34 0.55", "O 120 (In4) 3.79 2.56 3.30 3.16 3.42 0.61", "In 1 (5 O) 3.81 231 -136 -135 -145 0.59", "In 54 (6 O) 3.82 -258 -222 -224 -234 0.86", "O 146 (In4, was In3) 3.89 -4.75 3.68 3.41 3.95 0.59", "In 41 (5 O, was 6 O) 3.89 -273 -309 -306 -327 0.84", "In 49 (7 O, was 5 O) 3.96 -282 -176 -176 -187 0.98", "In 37 (6 O) 3.97 112 186 187 194 0.75", "O 98 (In3Zn) 3.98 -1.49 -1.44 1.35 -1.56 0.90"]}, "run_times": ["r²SCAN ground state, with core levels and field gradients, in VASP, 2 runs (177 to 178 atoms): 558 to 698 s each on 16 vCPUs (AMD EPYC).", "LAK ground state, with core levels and field gradients, in VASP (178 atoms): 1,202 s on 16 vCPUs (Intel Xeon).", "HSE06 ground state, with core levels and field gradients, in VASP (178 atoms): 3,912 s on 16 vCPUs (AMD EPYC)."]}